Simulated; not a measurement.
{"formula": "Nb4H3Se2S6", "space_group": "P-6m2", "property": "magnetic ground state among collinear orders", "method": {"name": "r²SCAN+rVV10", "program": "dft", "known_error": "On metals with no moment on V to Ni or in an f shell in our tests, it told rightly whether a magnet has a net moment or is an antiferromagnet in 4 of 7, gave moments to 7 of 18 that have no magnetic order, and made weak magnets' moments several times too large. Its competing phases and elements may have used any of our builds. Put on one zero, their energies agreed within 0.13 meV per atom in nine of ten, but about one magnetic run in fifty ended in another state."}, "notes": ["The moments are spins alone, and a site's is that within a sphere whose radius is about 0.4 of its atom's shortest bond.", "A label such as Nb2 counts that element's sites, in the structure's order.", "r²SCAN+rVV10 can give a metal moments that are too large, or that the real one lacks, and can choose the wrong order."], "caution": "Some of these results are doubtful; see the notes after them.", "values": {"magnetic_order": "antiferromagnetic", "kind_of_order_is_decided_in_this_method": true, "net_moment_μB_per_formula_unit": 0.0, "site_moments_μB": {"Nb2": [0.43, -0.43, 0.12, -0.12]}, "list_of_orders": [{"order": "the ground state's order (spins opposed in all of the Nb2–Nb2 pairs at 5.81 Å and none at 25.55 Å)", "energy_meV_per_magnetic_atom": -7.9}, {"order": "spins opposed in none of the Nb2–Nb2 pairs at 5.81 Å and all at 25.55 Å (0.4 μB on Nb)", "energy_meV_per_magnetic_atom": 0.0}, {"order": "parallel spins (0.4 μB on Nb)", "energy_meV_per_magnetic_atom": 0}, {"order": "no moments", "energy_meV_per_magnetic_atom": 73}]}, "structure": {"cell": {"a": 3.355, "c": 25.546}, "sites": [["Nb", "1a", 0, 0, 0], ["Nb", "1b", 0, 0, 0.5], ["Nb", "2h", "1/3", "2/3", 0.2465], ["H", "1e", "2/3", "1/3", 0], ["H", "2i", "2/3", "1/3", 0.2494], ["Se", "2g", 0, 0, 0.3166], ["S", "2g", 0, 0, 0.1836], ["S", "2h", "1/3", "2/3", 0.0637], ["S", "2h", "1/3", "2/3", 0.4391]], "relaxed_in": "r²SCAN+rVV10", "starting_structure": "a calculated one, made by putting other elements into a structure from the Materials Project or the Crystallography Open Database and relaxing it with the learned potential PET-OMat"}, "ground_state": {"method": "r²SCAN+rVV10", "program": "dft", "energy_above_hull_meV_per_atom": 7}, "notes_on_the_results": {"notes": ["By their coarse meshes of k-points, the list's energies can be several meV off.", "The crystal's relaxation moved far from the starting structure.", "Spins are parallel out to 3.35 Å, and opposed in all of the Nb2–Nb2 pairs at 5.81 Å and in 2/3 at 6.71 Å. The spins form alternating (100) layers, 5.8 Å apart.", "This is the lowest state found from 14 collinear starts. The list's distances and energies, per magnetic atom, are from rougher runs with fewer k-points, on the structure relaxed from parallel spins. With the two compared states relaxed and with the full k-points, this state lies 8.5 meV per magnetic atom below parallel spins. The atoms that count as magnetic here are 1/8 of the Nb.", "In its magnetic order, a distortion shifts atoms by up to 0.02 Å, which is averaged out in the structure that is given.", "The ground state's bands, in r²SCAN+rVV10, touch or overlap only slightly, and that functional can close a real gap."]}}